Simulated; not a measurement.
{"formula": "C14H16MgN2O12", "space_group": "P-1", "property": "effective masses", "method": {"name": "r²SCAN+rVV10 without spin–orbit coupling or phonons, as the bare bands' conductivity masses, averaged over each edge's carriers at 300 K", "program": "The DFT code and BoltzTraP2 26.3.1"}, "notes": ["A carrier's mass is the harmonic mean over directions.", "The distance to the next band is the least at one k-point, among the states within 0.1 eV of the edge.", "A density-of-states mass gives the effective density of states at 300 K, and can lie under the conductivity mass where a band isn't parabolic.", "Values are capped at 50 mₑ. A heavier mass is only rough, and the interpolation's noise can make it far too light.", "Coordinates of k are in the reciprocal axes of the conventional cell.", "The remaining notes are on the crystal's structure and ground state.", "In a crystal of molecules, the gap in r²SCAN+rVV10 was typically 35 to 45% narrower than by G₀W₀ in our tests."], "values": {"electron_mass_mₑ": 30, "electron_masses_by_direction_mₑ": {"at 6° from the normal to the ac plane": 14, "at 6° from a": "over 50", "at 5° from the normal to the ab plane": "over 50"}, "electron_density_of_states_mass_mₑ": 13, "effective_density_of_conduction_states_at_300_K_per_cm3": 1.2e+21, "conduction_bottom_at": "Γ", "distance_to_the_next_conduction_band_eV": 0.0, "hole_mass_mₑ": 8.6, "hole_masses_by_direction_mₑ": {"at 17° from the normal to the bc plane": 4.1, "at 13° from c": 11, "at 7° from the normal to the ac plane": "over 50"}, "hole_density_of_states_mass_mₑ": 7.5, "effective_density_of_valence_states_at_300_K_per_cm3": 5.1e+20, "valence_top_at": "zone-boundary point k = (0.5, 0, 0)", "distance_to_the_next_valence_band_eV": 0.09}, "structure": {"cell": {"a": 5.193, "b": 7.516, "c": 11.33, "alpha": 82.26, "beta": 80.34, "gamma": 73.37}, "sites": [["N", "2i", 0.0543, 0.9678, 0.6422], ["H", "2i", 0.2187, 0.6212, 0.0684], ["H", "2i", 0.1871, 0.512, 0.4364], ["H", "2i", 0.2236, 0.3935, 0.8602], ["H", "2i", 0.284, 0.0763, 0.7853], ["H", "2i", 0.346, 0.7213, 0.271], ["H", "2i", 0.4362, 0.7052, 0.9862], ["H", "2i", 0.4946, 0.0092, 0.8772], ["H", "2i", 0.4687, 0.185, 0.4733], ["Mg", "1a", 0, 0, 0], ["C", "2i", 0.1195, 0.2633, 0.1457], ["C", "2i", 0.1271, 0.6654, 0.7666], ["C", "2i", 0.2231, 0.7802, 0.6725], ["C", "2i", 0.2871, 0.4839, 0.7852], ["C", "2i", 0.3776, 0.4613, 0.3797], ["C", "2i", 0.4681, 0.7217, 0.5998], ["C", "2i", 0.4682, 0.5797, 0.2876], ["O", "2i", 0.1555, 0.0993, 0.6359], ["O", "2i", 0.1744, 0.0925, 0.1256], ["O", "2i", 0.1744, 0.0154, 0.3789], ["O", "2i", 0.2533, 0.3732, 0.0961], ["O", "2i", 0.2523, 0.7391, 0.0319], ["O", "2i", 0.2991, 0.061, 0.8704]], "relaxed_in": "r²SCAN+rVV10", "starting_structure": "a measured one from the Crystallography Open Database"}, "ground_state": {"method": "r²SCAN+rVV10", "program": "dft", "energy_above_hull_meV_per_atom": 304, "magnetic_order": "none"}, "notes_on_the_results": {"notes": ["Electrons, whose edge lies at Γ: 14.1 mₑ at 6° from the normal to the ac plane, 50 at 6° from a and 100 at 5° from the normal to the ab plane, with a harmonic mean of 30.0. Their density-of-states mass, with all bands and valleys, is 13.0 mₑ. At the edge's own wavevector, the next band lies 0.10 eV higher. Among the states within 0.1 eV of the edge, that vertical distance falls to zero.", "Holes, whose edge lies at the zone-boundary point k = (0.5, 0, 0): 4.07 mₑ at 17° from the normal to the bc plane, 10.8 at 13° from c and 110 at 7° from the normal to the ac plane, with a harmonic mean of 8.63. Their density-of-states mass, with all bands and valleys, is 7.49 mₑ. At the edge's own wavevector, the next band lies 0.25 eV lower. Among the states within 0.1 eV of the edge, that vertical distance falls to about 0.09 eV.", "The remaining notes are on the crystal's structure and ground state.", "Its volume ends 5% smaller than in the measured structure from which it began. The calculation leaves out thermal and zero-point expansion."], "on_the_method": {"known_error": "We have no test on crystals of molecules or on bands as narrow as its electrons' and holes', whose masses depend strongly on the functional, and whose real carriers often hop as small polarons."}}, "run_times": {"this_property": ["r²SCAN+rVV10 single point with band energies, 4 runs (45 atoms, 24 k-points): from 16 s (bands at 74 k-points) to 32 s (bands at 320 k-points) on 16 vCPUs, summing to 1.7 min.", "BoltzTraP2, band interpolation and Boltzmann transport (45 atoms, 6 bands, 337 irreducible k-points): 3 s on 4 vCPUs (AMD EPYC).", "Together these used 28 vCPU-minutes."]}}